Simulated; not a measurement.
{"formula": "Co2HAsO6", "space_group": "P1", "property": "magnetic ground state among collinear orders", "method": {"name": "r²SCAN+U (U = 2.3 eV on Co)", "program": "dft", "known_error": "On oxides and halides with a U in our tests, it told rightly whether a magnet has a net moment or is an antiferromagnet in 158 of 184, missed measured ordered moments by 0.3 μB on average, and gave an order to 10 of 11 that really have none. Its competing phases and elements may have used any of our builds. Put on one zero, their energies agreed within 0.13 meV per atom in nine of ten, but about one magnetic run in fifty ended in another state."}, "notes": ["The moments are spins alone, and a site's is that within a sphere whose radius is about 0.4 of its atom's shortest bond.", "A label such as Co2 counts that element's sites, in the structure's order.", "In our tests on oxides, the gap in r²SCAN with a U missed measured ones by 0.5 eV on average, and was about as often too wide as too narrow."], "caution": "Some of these results are doubtful; see the notes after them.", "values": {"magnetic_order": "antiferromagnetic", "kind_of_order_is_decided_in_this_method": false, "net_moment_μB_per_formula_unit": 0.0, "site_moments_μB": {"Co2": [2.95, -2.95], "O1": [0.12, -0.12], "O2": [0.08, -0.08], "O3": [0.1, -0.1], "O4": [0.18, -0.18], "O5": [0.09, -0.09]}, "list_of_orders": [{"order": "the ground state's order (spins opposed in all of the Co2–Co2 pairs at 4.77 Å, all at 4.79 Å and all at 5.23 Å)", "energy_meV_per_magnetic_atom": -1.5}, {"order": "parallel spins", "energy_meV_per_magnetic_atom": 0}, {"order": "spins opposed in all of the Co2–Co2 pairs at 4.77 Å, none at 4.79 Å and none at 5.23 Å", "energy_meV_per_magnetic_atom": 9.2}, {"order": "spins opposed in none of the Co2–Co2 pairs at 4.77 Å, all at 4.79 Å and none at 5.23 Å", "energy_meV_per_magnetic_atom": 11.4}]}, "structure": {"cell": {"a": 4.771, "b": 4.798, "c": 5.225, "alpha": 114.07, "beta": 90.65, "gamma": 118.43}, "sites": [["Co", "1a", 0, 0, 0], ["Co", "1a", 0.4461, 0.9164, 0.4474], ["H", "1a", 0.092, 0.4979, 0.7767], ["As", "1a", 0.6624, 0.3501, 0.0425], ["O", "1a", 0.0435, 0.4487, 0.2324], ["O", "1a", 0.2884, 0.1797, 0.7868], ["O", "1a", 0.4009, 0.1537, 0.2406], ["O", "1a", 0.6259, 0.9225, 0.7867], ["O", "1a", 0.7439, 0.7949, 0.2312], ["O", "1a", 0.8967, 0.5178, 0.7803]], "relaxed_in": "r²SCAN+U (U = 2.3 eV on Co)", "starting_structure": "a calculated one from the Alexandria database"}, "ground_state": {"method": "r²SCAN+U", "program": "dft", "energy_above_hull_meV_per_atom": 76}, "notes_on_the_results": {"notes": ["By their coarse meshes of k-points, the list's energies can be several meV off.", "Spins are opposed in all of the Co2–Co2 pairs at 4.77 Å and in all at 4.80 Å. The spins form alternating (1 −1 1) layers, 3.5 Å apart.", "This is the lowest state found from 14 collinear starts. The list's distances and energies, per magnetic atom, are from rougher runs with fewer k-points, on the structure relaxed from parallel spins. With the two compared states relaxed and with the full k-points, this state lies 1.7 meV per magnetic atom below parallel spins. The list leaves out further states, from +12.6 up. The atoms that count as magnetic here are half of the Co.", "The electrons with a U may settle in several states, and this is the lowest that a search found in this cell. A run that starts from free atoms' orbitals, with high parallel spins, ends instead in another insulating state. That lies 123 meV per atom above the lowest state that a search of the orbitals finds, with both on a starting guess that a learned potential had relaxed and DFT hadn't."]}}